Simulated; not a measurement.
{"series": "Guests put into the same voids of amorphous Ru₃₇Ta₃₇N₂₆, in which only the guest changes", "guest": "Al", "host": "amorphous Ru₃₇Ta₃₇N₂₆", "what": "One extra Al atom, put in turn into each cell's roomiest void and the roomiest that lies 4.5 Å or more from that, and the lowest way that was found out of the place in which it comes to rest. That can be the site of a host atom, which it has pushed away. These are single hops, often uphill or with neighbours moving too, and not a path across the film.", "method": "Plane-wave PAW DFT in our DFT code, in neutral cells at the host's own lattice, with a Gaussian smearing of 0.1 eV and no vibrational terms. r²SCAN relaxed the atoms to about 0.025 eV/Å, and ran climbing-image elastic bands to 0.06, at the one k-point (¼, ¼, ¼) and without the program's default test that a top has only one unstable direction. Its energies are single points with a search for lower electronic states, on a shifted 2×2×2 mesh, with a smooth cutoff centred on 510 eV, and are extrapolated to no smearing. PBEsol and RPBE have the same structures, scaled to the host's volume in that functional, with no relaxation or search of their own, so a very low barrier can come out negative. They start from r²SCAN's state, or for a foreign guest from V to Ni afresh, with a moment on it.", "search": "The learned potential PET-MAD-S 1.6 let the guest fall, up to six times, to any lower state that it found within 2 Å or behind a barrier under 0.3 eV. It then pulled it in up to 16 directions until it rested in a well 2 Å or more away, and relaxed up to six of those paths. r²SCAN ran up to four of the lowest. From r²SCAN's start, another learned potential then made bands to up to 32 points around the guest, and r²SCAN ran up to three of the lowest. Where r²SCAN met a lower start, both searches proposed again from there, for up to six rounds in all. r²SCAN's lowest band from the last start that moves the guest 1.8 Å or more is given, with any that ends in a well preferred.", "definitions": "The solution energy is the cell's with the guest, less the host's and that of an atom of the guest's element. Where the host relaxed to a lower state once the guest was taken out, that state is the reference (host_settled_by_eV). The barrier is the path's top over its start, and the top over the element is the sum of those two. Any settling of the glass along the path counts in its top and end. Where the guest's resting place includes the chief moves of a still lower state, which the same cell reached once a guest was taken out in another run, that one is the reference (host_settled_in_another_run_by_eV). An element's reference is its crystal, relaxed in each functional: face-centred cubic Al. A rate is (kT/h) exp(−barrier/kT), with that prefactor assumed, for a guest that is already at the start. It ignores the hop back, and so is no rate of diffusion. Neighbours lie within 0.45 Å of the sum of the two covalent radii. Charges and volumes are Bader's, and are null where the program warned of unstable basins at or beside the guest, and for Be, whose charges proved erratic. Moments are Hirshfeld's, and in a host that is otherwise no magnet a small one on the cell alone may be an artefact. atoms_near lists those within 3.6 Å of the guest, by their x, y and z from it in Å. band is at the one k-point, and gives each image's distance of the guest from its start in Å, and its energy in eV. Of the other bands, an unfinished one was usually stopped as too high, so its top is no saddle, and one to no well ends under 0.05 eV below its top. band's_warnings are the program's own codes. estimated_change_at_a_relaxed_volume_eV comes from the pressures and the bulk modulus, and isn't included in any value.", "lab_check": "This missed its check. It rests on three loose measurements of Cu's activation energy, with a mark of 25% on average. The last probably includes the energy of solution, and our mean top over the element is 58% under it. We found no value that we could use for amorphous Ta–N, Ta–Si–N, Ti–Si–N, W–N or a carbide. In 32 scored cases in metallic glasses the same barrier was on average 53% off, and too low in all. So these single hops' barriers and rates shouldn't be taken for those of long-range diffusion. No solution energy was checked.", "known_errors": "Sites differ, so in nitrides and carbides a case's mean solution energy has a standard error of about 0.24 eV (34% of its typical size), and its mean barrier one of 0.23 eV (18%). In other hosts those are 0.16 eV (26%) and 0.18 eV (16%). A missed path leaves a barrier too high, and a missed site leaves a solution energy too high and usually its barrier too low. A settling of the glass that no run exposed counts as binding, and leaves a solution energy too low. The later rounds of the search lowered the first round's top by over 0.1 eV in 161 of 791 voids. In 5% of hops the motion across the top is chiefly the host's, so the barrier of the guest's own step may differ. In 15 cases, a search twice as hard from another seed moved 90 solution energies by a mean of 0.24 eV (31% of their mean size): 22 down and 14 up by over 0.1 eV, and at worst by 2.0. It moved 88 barriers by a mean of 0.29 eV (22% of their mean size): 22 down and 24 up by over 0.1 eV, and at worst by 2.5. It moved those 15 cases' mean barriers by a mean of 0.16 eV (12% of their mean size). Going from the one k-point to the mesh moved 1309 barriers of voids and vacancies by a mean of 0.05 eV (5% of their mean size), and a 3×3×3 mesh then moved 16 voids' barriers by a mean of 0.02 eV (1% of their mean size). VASP's r²SCAN, on the same structures, differed from 23 barriers by a mean of 0.005 eV (0.5% of their mean size). The test of a top's order left 13 voids' barriers unchanged, 12 of them in metallic glasses. Three more, in trial cells of nitrides, gave no comparison, as the repeat found a lower start. No larger cell was tried.", "the_host": {"cells": "3 periodic cells with no surface, chosen from four or five for a low energy and no strong Bragg peak, though so small a cell can be partly ordered or demixed. Learned potentials quenched them from the melt (NEP89, under 1 GPa, at about 40 and 100 K/ps), with springs to keep hot anions from pairing. The learned PET-MAD-S 1.6 annealed each briefly and kept whichever of 540 or more local disturbances, swaps of unlike atoms among them, lowered it, and r²SCAN relaxed it to about zero stress. Such a glass can still settle further, and a deposited film can be more porous, less pure or crystalline.", "atoms_in_a_cell": {"N": 28, "Ru": 40, "Ta": 40}, "in_r²SCAN_without_spin": {"density_g_cm3": 13.24, "one_cell's_rough_bulk_modulus_GPa": 230, "states_at_the_Fermi_level_per_eV_and_atom": 0.48, "mean_Bader_charges_e": {"N": -1.59, "Ru": -0.57, "Ta": 1.68}}}, "over_the_voids": {"solution_energy_eV": {"count": 6, "mean": {"r²SCAN": 0.04, "PBEsol": 0.03, "RPBE": 0.14}, "r²SCAN's_range": [0.77], "r²SCAN's_standard_error": 0.23, "methods'_agreement_beyond_0.05_eV": {"on_each_member's_sign": {"agree": 5, "disagree": 1}, "on_each_pair's_order": {"agree": 13, "disagree": 2}}}, "barrier_eV": {"count": 6, "mean": {"r²SCAN": 1.41, "PBEsol": 1.29, "RPBE": 1.26}, "r²SCAN's_range": [0.59, 2.18], "r²SCAN's_standard_error": 0.21, "methods'_agreement_beyond_0.05_eV": {"on_each_member's_sign": {"agree": 6, "disagree": 0}, "on_each_pair's_order": {"agree": 12, "disagree": 1, "too_close_to_tell": 2}}}, "top_over_the_element_eV": {"count": 6, "mean": {"r²SCAN": 1.45, "PBEsol": 1.32, "RPBE": 1.41}, "r²SCAN's_range": [0.18, 2.19], "r²SCAN's_standard_error": 0.3, "methods'_agreement_beyond_0.05_eV": {"on_each_member's_sign": {"agree": 5, "disagree": 1}, "on_each_pair's_order": {"agree": 12, "disagree": 3}}}}, "voids": [{"cell": 1, "solution_energy_eV": {"PBEsol": -0.38, "RPBE": -0.85}, "barrier_eV": {"r²SCAN": 2.18, "PBEsol": 2.06, "RPBE": 2.05}, "top_over_the_element_eV": {"r²SCAN": 1.46, "PBEsol": 1.68, "RPBE": 1.2}, "end_over_start_eV": {"r²SCAN": 1.81, "PBEsol": 1.75, "RPBE": 1.83}, "log10_of_the_hop's_rate_per_s": {"100 °C": {"r²SCAN": -16.6, "PBEsol": -15.0, "RPBE": -14.9, "spread": 1.7}, "400 °C": {"r²SCAN": -3.2, "PBEsol": -2.3, "RPBE": -2.2, "spread": 1.0}}, "host_settled_in_another_run_by_eV": {"r²SCAN": 0.14}, "in_r²SCAN": {"start's_distance_from_the_void_Å": 0.5, "at_the_start": {"neighbours": {"N": {"count": 2, "shortest_Å": 1.87, "mean_Å": 1.88}, "Ru": {"count": 5, "shortest_Å": 2.44, "mean_Å": 2.66}, "Ta": {"count": 4, "shortest_Å": 2.75, "mean_Å": 2.96}}, "charge_e": 2.27, "volume_Å³": 4.2, "moment_μB": 0.0, "atoms_near": "N -0.05 1.86 0.17; N 1.79 -0.57 0.27; Ru -2.38 -0.45 -0.30; Ru -0.29 -1.63 -1.90; Ru -0.97 -1.57 1.74; N 0.46 0.16 -2.67; Ta -0.30 1.41 2.33; Ru 1.52 2.01 -1.24; Ta 1.16 -2.57 0.21; Ta 2.30 -0.49 -1.80; Ru 1.59 -0.56 2.45; Ta -1.57 0.64 -2.85; Ta -2.94 1.89 -0.25; N -0.61 -3.38 -0.84; N 1.66 1.45 2.80"}, "host_atoms_displaced_over_1_Å_at_the_start": {"Ru": 1}, "rise_in_the_cell's_pressure_on_insertion_GPa": 4.32, "estimated_change_at_a_relaxed_volume_eV": {"solution_energy": -0.32, "barrier": -0.01}, "at_the_top": {"neighbours": {"N": {"count": 3, "shortest_Å": 1.8, "mean_Å": 1.88}, "Ru": {"count": 2, "shortest_Å": 2.34, "mean_Å": 2.46}, "Ta": {"count": 5, "shortest_Å": 2.61, "mean_Å": 3.08}}, "charge_e": 2.4, "volume_Å³": 4.0, "moment_μB": 0.0, "cell's_moment_μB": 0.6, "atoms_near": "N 0.89 -1.54 -0.28; N -1.53 1.03 -0.34; N 0.43 0.43 1.87; Ru 0.21 1.35 -1.89; Ru 0.60 -1.59 1.94; Ta -1.64 0.77 1.89; N 2.68 0.60 0.20; Ta 1.31 -1.27 -2.34; N -0.48 -0.47 -3.11; Ru -1.92 -2.30 1.18; Ta 1.95 2.55 -0.23; Ta 2.85 -1.53 0.40; Ta -1.24 3.07 -0.19; Ta 0.12 -3.40 -0.34; Ta 2.43 0.81 2.28; Ru -3.13 -1.18 -0.74; N -0.93 2.66 1.96; Ru -1.29 -2.29 -2.43"}, "moving_most_across_the_top": "the guest", "at_the_end": {"neighbours": {"N": {"count": 4, "shortest_Å": 1.83, "mean_Å": 1.95}, "Ru": {"count": 2, "shortest_Å": 2.32, "mean_Å": 2.48}, "Ta": {"count": 6, "shortest_Å": 2.72, "mean_Å": 2.96}}, "charge_e": 2.43, "volume_Å³": 3.6, "moment_μB": 0.0, "cell's_moment_μB": 0.6}, "jump_Å": 1.98, "neighbours_left_behind": 5, "other_atoms_that_moved_over_1_Å": [], "band": [[0.0, 0.0], [0.1, 0.19], [0.3, 0.73], [0.8, 1.7], [1.3, 2.19], [1.8, 1.97], [2.0, 1.84]], "other_bands'_tops_eV": ["3.48 (unfinished)", "3.60 (unfinished)", "4.59 (unfinished)"], "moved_with_spin": false, "rise_in_the_cell's_pressure_from_start_to_top_GPa": 0.05}}, {"cell": 1, "took_the_site_of_a_host_atom": "Ta", "solution_energy_eV": {"r²SCAN": 0.5, "PBEsol": 0.77, "RPBE": 0.58}, "barrier_eV": {"r²SCAN": 1.69, "PBEsol": 1.43, "RPBE": 1.42}, "top_over_the_element_eV": {"r²SCAN": 2.19, "PBEsol": 2.19, "RPBE": 2.0}, "end_over_start_eV": {"r²SCAN": 1.36, "PBEsol": 1.23, "RPBE": 1.16}, "log10_of_the_hop's_rate_per_s": {"100 °C": {"r²SCAN": -9.9, "PBEsol": -6.4, "RPBE": -6.3, "spread": 3.6}, "400 °C": {"r²SCAN": 0.5, "PBEsol": 2.5, "RPBE": 2.5, "spread": 2.0}}, "in_r²SCAN": {"start's_distance_from_the_void_Å": 2.4, "at_the_start": {"neighbours": {"N": {"count": 3, "shortest_Å": 1.85, "mean_Å": 1.91}, "Ru": {"count": 2, "shortest_Å": 2.55, "mean_Å": 2.68}, "Ta": {"count": 6, "shortest_Å": 2.75, "mean_Å": 2.93}}, "charge_e": 2.33, "volume_Å³": 4.2, "moment_μB": 0.0, "atoms_near": "N 0.43 -0.84 1.59; N 0.73 1.45 -0.89; N 1.04 -1.26 -1.19; Ru -2.52 -0.22 -0.37; Ta -1.35 1.99 -1.33; Ta -1.01 -1.98 -1.66; Ta -1.00 0.46 2.56; Ru -1.56 -1.84 1.44; Ta 1.01 0.41 -2.74; Ta 1.30 -2.70 0.38; Ta 2.30 2.35 0.31; Ru 0.31 2.74 1.83; N 2.98 0.62 1.34; Ru -2.25 2.29 1.27; N -0.98 1.00 -3.21; Ta 3.41 -0.51 -0.90"}, "host_atoms_displaced_over_1_Å_at_the_start": {"N": 1, "Ru": 1, "Ta": 1}, "rise_in_the_cell's_pressure_on_insertion_GPa": 2.86, "estimated_change_at_a_relaxed_volume_eV": {"solution_energy": -0.15, "barrier": -0.04}, "at_the_top": {"neighbours": {"N": {"count": 2, "shortest_Å": 1.86, "mean_Å": 2.03}, "Ru": {"count": 1, "shortest_Å": 3.08, "mean_Å": 3.08}, "Ta": {"count": 5, "shortest_Å": 2.62, "mean_Å": 2.88}}, "charge_e": 1.78, "volume_Å³": 7.1, "moment_μB": 0.0, "atoms_near": "N -1.20 -1.25 0.69; N -0.86 1.15 -1.67; N 1.52 -0.02 1.88; N 1.45 -1.97 -0.04; N -0.44 -1.57 -2.03; Ta 0.46 2.52 -0.53; Ta 1.84 -0.97 -1.89; Ta 0.15 1.12 2.68; Ta -2.58 0.14 1.53; Ta -0.33 -2.98 -0.46; Ru -1.38 2.46 1.23; Ru 2.78 1.16 -1.07; Ta 3.01 -1.09 1.05; Ta -0.83 -2.18 2.48; Ta -0.61 0.10 -3.43"}, "moving_most_across_the_top": "the guest", "at_the_end": {"neighbours": {"N": {"count": 3, "shortest_Å": 1.89, "mean_Å": 1.95}, "Ta": {"count": 7, "shortest_Å": 2.75, "mean_Å": 2.93}}, "charge_e": 1.78, "volume_Å³": 7.2, "moment_μB": 0.0}, "jump_Å": 2.32, "neighbours_left_behind": 7, "other_atoms_that_moved_over_1_Å": ["N 1.5"], "band": [[0.0, 0.0], [0.0, 0.23], [0.0, 0.89], [0.1, 0.7], [0.6, 0.97], [1.3, 1.41], [1.8, 1.69], [2.0, 1.61], [2.3, 1.38]], "other_bands'_tops_eV": ["2.74", "2.74", "3.46 (unfinished)", "4.46 (unfinished)"], "moved_with_spin": false, "rise_in_the_cell's_pressure_from_start_to_top_GPa": 0.38}}, {"cell": 2, "solution_energy_eV": {"r²SCAN": -0.4, "PBEsol": -0.63, "RPBE": -0.15}, "barrier_eV": {"r²SCAN": 0.59, "PBEsol": 0.38, "RPBE": 0.42}, "top_over_the_element_eV": {"r²SCAN": 0.18, "PBEsol": -0.25, "RPBE": 0.27}, "end_over_start_eV": {"r²SCAN": 0.43, "PBEsol": 0.27, "RPBE": 0.25}, "log10_of_the_hop's_rate_per_s": {"100 °C": {"r²SCAN": 4.9, "PBEsol": 7.8, "RPBE": 7.2, "spread": 2.9}, "400 °C": {"r²SCAN": 8.7, "PBEsol": 10.3, "RPBE": 10.0, "spread": 1.6}}, "in_r²SCAN": {"start's_distance_from_the_void_Å": 1.0, "at_the_start": {"neighbours": {"N": {"count": 5, "shortest_Å": 1.92, "mean_Å": 1.99}, "Ta": {"count": 6, "shortest_Å": 2.83, "mean_Å": 2.99}}, "charge_e": 2.49, "volume_Å³": 4.0, "moment_μB": 0.0, "atoms_near": "N 0.51 0.28 1.83; N -1.39 0.05 -1.40; N -1.03 -1.50 0.81; N 1.63 -1.22 -0.06; N 0.82 1.46 -1.18; Ta 2.30 0.00 -1.64; Ta -1.55 -2.18 -1.08; Ta -1.33 -0.49 2.66; Ta 0.74 -2.48 1.54; Ta -1.16 2.07 -1.94; N 0.14 -2.16 -2.18; Ta 2.74 -0.05 1.55; Ta 1.29 3.29 -0.17; N 3.37 1.14 -0.07"}, "host_atoms_displaced_over_1_Å_at_the_start": {}, "rise_in_the_cell's_pressure_on_insertion_GPa": 0.17, "estimated_change_at_a_relaxed_volume_eV": {"solution_energy": 0.0, "barrier": 0.0}, "at_the_top": {"neighbours": {"N": {"count": 4, "shortest_Å": 1.9, "mean_Å": 2.03}, "Ta": {"count": 6, "shortest_Å": 2.62, "mean_Å": 2.86}}, "charge_e": 2.02, "volume_Å³": 6.6, "moment_μB": 0.0, "atoms_near": "N -1.45 1.20 -0.29; N 1.33 -1.33 0.47; N 0.71 0.19 -1.81; N -0.91 -1.07 1.87; Ta 1.07 -0.35 2.37; Ta -1.34 0.00 -2.27; Ta 1.24 -1.92 -1.48; Ta -0.87 2.11 1.56; Ta -0.03 -2.90 1.06; Ru -1.83 -2.41 -0.89; N -2.99 -0.73 -1.22; N 0.88 1.72 2.73; Ta 1.13 2.19 -2.27"}, "moving_most_across_the_top": "the guest", "at_the_end": {"neighbours": {"N": {"count": 3, "shortest_Å": 1.87, "mean_Å": 1.91}, "Ru": {"count": 1, "shortest_Å": 2.52, "mean_Å": 2.52}, "Ta": {"count": 7, "shortest_Å": 2.68, "mean_Å": 2.92}}, "charge_e": 2.27, "volume_Å³": 4.4, "moment_μB": 0.0}, "jump_Å": 3.09, "neighbours_left_behind": 8, "other_atoms_that_moved_over_1_Å": ["N 1.4"], "band": [[0.0, 0.0], [0.0, 0.26], [0.1, 0.06], [0.3, 0.15], [0.9, 0.33], [1.6, 0.28], [1.9, 0.38], [1.9, 0.51], [1.9, 0.55], [2.4], [3.1, 0.46]], "other_bands'_tops_eV": ["0.79", "0.80", "1.13", "3.54 (unfinished)"], "moved_with_spin": false, "rise_in_the_cell's_pressure_from_start_to_top_GPa": 0.08}}, {"cell": 2, "solution_energy_eV": {"r²SCAN": -0.1, "PBEsol": -0.32, "RPBE": 0.13}, "barrier_eV": {"r²SCAN": 1.34, "PBEsol": 1.27, "RPBE": 1.13}, "top_over_the_element_eV": {"r²SCAN": 1.24, "PBEsol": 0.95, "RPBE": 1.26}, "end_over_start_eV": {"r²SCAN": 1.02, "PBEsol": 1.08, "RPBE": 0.91}, "log10_of_the_hop's_rate_per_s": {"100 °C": {"r²SCAN": -5.2, "PBEsol": -4.3, "RPBE": -2.4, "spread": 2.8}, "400 °C": {"r²SCAN": 3.1, "PBEsol": 3.6, "RPBE": 4.7, "spread": 1.6}}, "in_r²SCAN": {"start's_distance_from_the_void_Å": 0.8, "at_the_start": {"neighbours": {"N": {"count": 5, "shortest_Å": 1.89, "mean_Å": 1.96}, "Ta": {"count": 6, "shortest_Å": 2.66, "mean_Å": 2.88}}, "charge_e": 2.5, "volume_Å³": 3.5, "moment_μB": 0.0, "atoms_near": "N 0.61 -1.57 0.86; N -1.49 0.87 -0.86; N 1.08 1.51 0.61; N -1.07 0.30 1.62; N 0.36 -0.70 -1.90; Ta -1.08 2.35 0.64; Ta 1.55 -2.15 -0.96; Ta 2.59 0.01 1.30; Ta -2.81 -0.30 0.70; Ta -1.63 -0.97 -2.23; Ta -0.18 -1.22 2.78; N 2.70 1.20 -1.55; Ta 1.93 2.88 -0.75; Ta 1.67 0.41 -3.11; Ta -0.59 -3.46 0.64"}, "host_atoms_displaced_over_1_Å_at_the_start": {}, "rise_in_the_cell's_pressure_on_insertion_GPa": 0.7, "estimated_change_at_a_relaxed_volume_eV": {"solution_energy": -0.01, "barrier": -0.05}, "at_the_top": {"neighbours": {"N": {"count": 3, "shortest_Å": 1.84, "mean_Å": 1.99}, "Ru": {"count": 2, "shortest_Å": 2.53, "mean_Å": 2.55}, "Ta": {"count": 5, "shortest_Å": 2.5, "mean_Å": 2.87}}, "charge_e": 2.21, "volume_Å³": 4.4, "moment_μB": 0.0, "atoms_near": "N -1.84 -0.07 -0.07; N 0.32 1.47 -1.08; N -0.27 -2.15 -0.68; Ta 2.19 0.21 -1.19; Ta -1.33 -1.75 1.22; Ru 1.31 -1.10 1.86; Ru 0.11 1.20 2.26; Ta -1.78 1.87 -1.32; Ta 0.79 2.99 0.41; Ta -2.84 0.85 1.50; Ta 1.59 -2.96 0.09; N 2.57 -1.87 -1.52; Ru 2.83 1.23 1.74"}, "moving_most_across_the_top": "the guest", "at_the_end": {"neighbours": {"N": {"count": 2, "shortest_Å": 1.84, "mean_Å": 1.85}, "Ru": {"count": 2, "shortest_Å": 2.28, "mean_Å": 2.38}, "Ta": {"count": 5, "shortest_Å": 2.63, "mean_Å": 2.75}}, "charge_e": 2.21, "volume_Å³": 4.3, "moment_μB": 0.0}, "jump_Å": 2.57, "neighbours_left_behind": 6, "other_atoms_that_moved_over_1_Å": [], "band": [[0.0, 0.0], [0.1, 0.19], [0.3, 0.91], [1.1, 1.18], [1.6, 1.21], [2.0, 1.34], [2.4, 1.07], [2.5, 1.12], [2.6, 1.14]], "band's_warnings": ["neb_end_point"], "other_bands'_tops_eV": ["1.41", "1.68 (unfinished)", "1.97 (unfinished)", "2.07 (unfinished)", "2.91 (unfinished)", "3.08 (unfinished)"], "moved_with_spin": false, "rise_in_the_cell's_pressure_from_start_to_top_GPa": 1.05}}, {"cell": 3, "solution_energy_eV": {"r²SCAN": 0.18, "PBEsol": 0.13, "RPBE": 0.5}, "barrier_eV": {"r²SCAN": 1.31, "PBEsol": 1.17, "RPBE": 1.06}, "top_over_the_element_eV": {"r²SCAN": 1.49, "PBEsol": 1.31, "RPBE": 1.56}, "end_over_start_eV": {"r²SCAN": 0.95, "PBEsol": 0.96, "RPBE": 0.8}, "log10_of_the_hop's_rate_per_s": {"100 °C": {"r²SCAN": -4.8, "PBEsol": -3.0, "RPBE": -1.4, "spread": 3.4}, "400 °C": {"r²SCAN": 3.3, "PBEsol": 4.4, "RPBE": 5.2, "spread": 1.9}}, "in_r²SCAN": {"start's_distance_from_the_void_Å": 0.4, "at_the_start": {"neighbours": {"N": {"count": 5, "shortest_Å": 1.83, "mean_Å": 1.98}, "Ta": {"count": 8, "shortest_Å": 2.7, "mean_Å": 3.0}}, "charge_e": 2.5, "volume_Å³": 3.5, "moment_μB": 0.0, "atoms_near": "N -0.41 -0.10 1.78; N 0.08 -1.55 -1.04; N 0.03 1.99 -0.18; N 2.00 -0.06 0.57; N -2.09 0.35 -0.17; Ta -1.49 1.86 1.25; Ta 2.01 1.72 -0.57; Ta -1.89 -0.97 -1.75; Ta 2.26 -1.82 -0.75; N 1.36 1.06 -2.48; Ta -0.05 -2.13 2.29; Ta -2.66 -0.95 1.42; Ta 1.36 0.85 2.76; Ru -1.27 -2.98 0.04; Ta -0.40 2.35 -2.35; Ru -0.06 -0.10 -3.51; N 1.64 -2.85 1.24"}, "host_atoms_displaced_over_1_Å_at_the_start": {}, "rise_in_the_cell's_pressure_on_insertion_GPa": 1.06, "estimated_change_at_a_relaxed_volume_eV": {"solution_energy": -0.02, "barrier": -0.04}, "at_the_top": {"neighbours": {"N": {"count": 2, "shortest_Å": 1.85, "mean_Å": 1.85}, "Ru": {"count": 1, "shortest_Å": 2.53, "mean_Å": 2.53}, "Ta": {"count": 5, "shortest_Å": 2.52, "mean_Å": 2.77}}, "charge_e": 2.13, "volume_Å³": 5.2, "moment_μB": 0.0, "atoms_near": "N -0.12 -1.84 0.15; N -0.02 1.76 0.58; N -2.25 0.20 0.80; Ta -2.08 -1.27 -0.64; Ru -0.37 -0.04 -2.50; Ta 1.97 1.54 0.80; Ta 2.07 -1.86 0.41; Ta -0.48 2.38 -1.41; N 1.31 1.07 -2.26; N -0.52 -0.20 2.77; N 2.14 -0.14 1.93; Ta -1.43 1.63 2.15; Ta 3.11 0.37 -1.62"}, "moving_most_across_the_top": "the guest", "at_the_end": {"neighbours": {"N": {"count": 2, "shortest_Å": 1.87, "mean_Å": 1.88}, "Ru": {"count": 2, "shortest_Å": 2.27, "mean_Å": 2.37}, "Ta": {"count": 5, "shortest_Å": 2.57, "mean_Å": 2.77}}, "charge_e": 2.11, "volume_Å³": 4.7, "moment_μB": 0.0}, "jump_Å": 2.57, "neighbours_left_behind": 9, "other_atoms_that_moved_over_1_Å": [], "band": [[0.0, 0.0], [0.1, 0.36], [0.5, 0.83], [1.1, 1.35], [1.6, 1.01], [2.0, 0.65], [2.0, 0.7], [2.3, 1.15], [2.3, 1.12], [2.4, 1.1], [2.6, 1.04]], "band's_warnings": ["neb_end_point"], "other_bands'_tops_eV": ["1.35", "1.94 (unfinished)", "2.34 (unfinished)", "2.38 (unfinished)"], "moved_with_spin": false, "rise_in_the_cell's_pressure_from_start_to_top_GPa": 0.75}}, {"cell": 3, "solution_energy_eV": {"r²SCAN": 0.77, "PBEsol": 0.62, "RPBE": 0.66}, "barrier_eV": {"r²SCAN": 1.37, "PBEsol": 1.42, "RPBE": 1.5}, "top_over_the_element_eV": {"r²SCAN": 2.14, "PBEsol": 2.04, "RPBE": 2.17}, "end_over_start_eV": {"r²SCAN": -0.13, "PBEsol": 0.01, "RPBE": 0.02}, "log10_of_the_hop's_rate_per_s": {"100 °C": {"r²SCAN": -5.6, "PBEsol": -6.3, "RPBE": -7.4, "spread": 1.8}, "400 °C": {"r²SCAN": 2.9, "PBEsol": 2.5, "RPBE": 1.9, "spread": 1.0}}, "in_r²SCAN": {"start's_distance_from_the_void_Å": 1.8, "at_the_start": {"neighbours": {"Ru": {"count": 4, "shortest_Å": 2.41, "mean_Å": 2.7}, "Ta": {"count": 5, "shortest_Å": 2.6, "mean_Å": 2.84}}, "charge_e": null, "moment_μB": 0.0, "atoms_near": "Ru -0.99 -2.08 -0.70; Ta 0.56 1.09 2.29; Ta 1.45 -0.18 -2.15; Ru -1.51 -1.30 1.77; Ta -1.72 2.02 0.85; Ru -0.49 1.90 -2.03; Ru 2.75 0.50 0.79; N -1.47 0.60 2.48; N 1.55 1.88 -1.78; Ta 1.77 -2.46 -0.20; Ta -1.67 -0.30 -2.69; Ru 1.38 -1.66 2.37; Ta 1.24 3.12 -0.18; Ta -3.31 -1.02 -0.31"}, "host_atoms_displaced_over_1_Å_at_the_start": {"N": 1, "Ta": 1}, "rise_in_the_cell's_pressure_on_insertion_GPa": 2.72, "estimated_change_at_a_relaxed_volume_eV": {"solution_energy": -0.14, "barrier": -0.01}, "at_the_top": {"neighbours": {"N": {"count": 1, "shortest_Å": 2.09, "mean_Å": 2.09}, "Ru": {"count": 4, "shortest_Å": 2.3, "mean_Å": 2.54}, "Ta": {"count": 5, "shortest_Å": 2.63, "mean_Å": 3.06}}, "charge_e": 1.89, "volume_Å³": 6.6, "moment_μB": 0.0, "atoms_near": "N -0.92 1.39 1.26; Ru -0.58 -1.12 -1.92; Ru -1.02 -1.20 1.95; Ru 1.89 -0.70 1.50; Ta 1.09 2.06 1.21; Ru 0.38 -2.80 0.18; Ta 2.24 -1.61 -1.11; Ta -1.30 2.85 -0.24; Ta -2.92 -0.26 -1.42; Ta 1.56 0.62 -2.82; N 1.39 0.82 2.87; Ru 3.30 1.34 -0.13"}, "moving_most_across_the_top": "the guest", "at_the_end": {"neighbours": {"Ru": {"count": 5, "shortest_Å": 2.34, "mean_Å": 2.56}, "Ta": {"count": 5, "shortest_Å": 2.71, "mean_Å": 2.98}}, "charge_e": 1.78, "volume_Å³": 6.6, "moment_μB": 0.0, "cell's_moment_μB": 0.5}, "jump_Å": 3.26, "neighbours_left_behind": 6, "other_atoms_that_moved_over_1_Å": ["Ru 2.1", "Ta 1.6", "Ta 1.2"], "band": [[0.0, 0.0], [0.5, 0.12], [0.8, 0.41], [1.0, 0.97], [1.4, 1.44], [1.9, 1.36], [2.4, 1.16], [2.6, 0.97], [2.9, 0.78], [3.0, 0.12], [3.3, -0.18]], "other_bands'_tops_eV": ["1.72 (unfinished)", "2.00 (unfinished)", "2.00 (unfinished)", "2.00 (unfinished)", "2.06 (unfinished)"], "moved_with_spin": false, "rise_in_the_cell's_pressure_from_start_to_top_GPa": 0.05}}], "run_times": ["a search for paths on the learned potential PET-MAD-S 1.6 (109 atoms): 5,755 s on 16 vCPUs (AMD EPYC).", "r²SCAN relaxations and elastic bands in our DFT code, for a guest in a void, 16 runs (109 atoms): 33 to 157 s each on one H200.", "searches for saddles and their ends with a learned potential, and not DFT, 7 runs (109 atoms): 49 to 135 s each on one shared H100.", "searches for lower electronic states, and single points in r²SCAN, PBEsol and RPBE, in our DFT code, 8 runs (108 to 109 atoms): 45 to 182 s each on one H200.", "a search for paths on the learned potential PET-MAD-S 1.6, 3 runs (109 atoms): 1,624 to 2,561 s each on 4 vCPUs (AMD EPYC).", "r²SCAN relaxation of an element's crystal in our DFT code (1 atoms): 6 s on 8 vCPUs (AMD EPYC).", "PBEsol relaxation of an element's crystal in our DFT code (1 atoms): 5 s on 8 vCPUs (AMD EPYC).", "RPBE relaxation of an element's crystal in our DFT code (1 atoms): 6 s on 8 vCPUs (AMD EPYC).", "searches for lower electronic states, and single points in r²SCAN, PBEsol and RPBE, in our DFT code (108 atoms): 48 s on one H100."]}